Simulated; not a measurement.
{"formula": "Li6CrCl8", "space_group": "I4/mmm", "property": "magnetic ground state among collinear orders", "method": {"name": "r²SCAN+U (U = 1 eV on Cr)", "program": "dft", "known_error": "On oxides and halides with a U in our tests, it told rightly whether a magnet has a net moment or is an antiferromagnet in 158 of 184, missed measured ordered moments by 0.3 μB on average, and gave an order to 10 of 11 that really have none. Its competing phases and elements may have used any of our builds. Put on one zero, their energies agreed within 0.13 meV per atom in nine of ten, but about one magnetic run in fifty ended in another state."}, "notes": ["The moments are spins alone, and a site's is that within a sphere whose radius is about 0.4 of its atom's shortest bond.", "In our tests on five chlorides and bromides, the gap in r²SCAN with a U was up to 1.5 eV too narrow.", "With a U, an order of the d orbitals can distort a crystal far more than it really does."], "caution": "Some of these results are doubtful; see the notes after them.", "structure": {"cell": {"a": 7.184, "c": 10.532}, "sites": [["Li", "4c", 0, 0.5, 0], ["Li", "8f", 0.25, 0.25, 0.25], ["Cr", "2a", 0, 0, 0], ["Cl", "4d", 0, 0.5, 0.25], ["Cl", "4e", 0, 0, 0.2566], ["Cl", "8h", 0.2382, 0.2382, 0]], "relaxed_in": "r²SCAN+U (U = 1 eV on Cr)", "starting_structure": "a calculated one from the Alexandria database"}, "values": {"magnetic_order": "ferromagnetic", "kind_of_order_is_decided_in_this_method": true, "net_moment_μB_per_formula_unit": 4.0, "magnetisation_T": 0.17, "site_moments_μB": {"Cr": 3.47}, "list_of_orders": [{"order": "parallel spins", "energy_meV_per_magnetic_atom": 0}, {"order": "spins opposed in all of the Cr–Cr pairs at 7.18 Å and half at 7.32 Å", "energy_meV_per_magnetic_atom": 0.5}, {"order": "spins opposed in half of the Cr–Cr pairs at 7.18 Å and half at 7.32 Å", "energy_meV_per_magnetic_atom": 0.6}, {"order": "spins opposed in half of the Cr–Cr pairs at 7.18 Å and 3/4 at 7.32 Å", "energy_meV_per_magnetic_atom": 1.1}]}, "ground_state": {"method": "r²SCAN+U", "program": "dft", "energy_above_hull_meV_per_atom": 8}, "notes_on_the_results": {"notes": ["By their coarse meshes of k-points, the list's energies can be several meV off.", "The crystal's relaxation began in space group Fm-3m with 15 atoms in the primitive cell, and didn't keep that symmetry.", "The spins lie 7.2 Å or more apart and hardly couple, so they would be paramagnetic at all but the lowest temperatures.", "This is the lowest state found from five collinear starts. The list's distances and energies, per Cr, are from rougher runs with fewer k-points, on the structure relaxed from parallel spins. With the full k-points, and relaxed only where that promised a gain, the best other state lies 0.5 meV per Cr higher. The list leaves out further states, from +1.6 up.", "The electrons with a U may settle in several states, and this is the lowest that a search found in this cell. The orbitals with a U have less symmetry than the starting structure, and the atoms were free to follow. A run that starts from free atoms' orbitals, with high parallel spins, ends instead in a metal. That lies 11 meV per atom above the lowest state that a search of the orbitals finds, with both on a starting guess that a learned potential had relaxed and DFT hadn't."]}}